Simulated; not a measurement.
{"formula": "ScCoRhSn", "space_group": "F-43m", "property": "optical response and colour of a metal", "method": {"name": "r²SCAN", "program": "dft", "known_error": "In our tests on 21 metals, its reflectance near 633 nm missed the measured one by 4 percentage points in the median, but by 19 to 28 in copper, TiN and AuAl₂, and in an earlier test by 38 in VN."}, "notes": ["The spectrum is that of independent particles, without local fields or spin–orbit coupling. The free electrons' damping isn't calculated, but taken as 0.1 eV. The transitions between bands are smeared by 0.1 eV, and their lifetimes, which would smooth peaks and dips, are left out.", "A reflectance is a flat surface's at normal incidence, and the colour is that of its mirror reflection in daylight. They and ε are means over polarisations. The film is free-standing and has that mean ε, and the sunlight is AM1.5G. The sphere is far smaller than the wavelength, and a value for a range is a mean over photon energy. The dip is the lowest clear local minimum from 390 to 750 nm, and its place is only rough.", "These are the figures of the magnetic order that is given, and can change much with that order. The plasma energy and colour can be far off if the moments are false. Its magnetic order, with its orbitals, has less symmetry than the structure, and so adds to any difference between polarisations. Domains, or warmth, would average that part out.", "The lowest plasmon is taken as the first energy at which ε₁ rises through zero with an ε₂ under 2, or under 5 if that zero is sharp. The strongest peak of energy loss can lie far higher. Over 8 eV ε₁ often grazes zero, so the plasmon can be many eV wide, and another zero could have counted. Its energy hasn't been tested against measurement.", "The remaining notes are on the crystal's structure and ground state.", "r²SCAN puts the magnetic metals Cr, Fe and Co too low in energy beside many of their compounds, so one that has been made can seem unstable, most of all where that element is among its competing phases.", "r²SCAN can give a metal moments that are too large, or that the real one lacks, and can choose the wrong order."], "caution": "The crystal's structure or ground state is in some doubt; see the notes after the results.", "values": {"unscreened_plasma_energy_of_free_electrons_eV": 3.77, "polarisation_of_plasmon_and_onset": "in the direction in which the crystal conducts best", "lowest_plasmon_eV": 14.38, "interband_onset_eV": null, "reflectance_percent": {"450 nm": 42, "550 nm": 49, "633 nm": 43, "650 nm": 44}, "permittivity_at_633_nm": {"ε1": 6.5, "ε2": 15}, "dip_in_reflectance": {"wavelength_nm": 610, "reflectance_percent": 43}, "interband_ε2": {"0.5 eV": 31, "0.75 eV": 9.0, "1 eV": 12, "1.25 eV": 19, "1.5 eV": 24, "2 eV": 14, "3 eV": 12, "5 eV": 12}, "colour_CIELAB": {"L*": 74, "a*": -6, "b*": 5, "C*": 8}, "sunlight_absorbed_by_an_opaque_piece_percent": 51, "daylight_through_a_10_nm_film_percent": 26, "width_of_hyperbolic_range_eV": null, "absorption_of_a_small_sphere_in_water_um2_per_um3": {"400 to 700 nm": 14, "700 to 1350 nm": 5.2}, "mean_interband_ε2_from_800_to_2500_nm": 17}, "structure": {"cell": {"a": 6.336}, "sites": [["Sc", "4a", 0, 0, 0], ["Co", "4c", 0.25, 0.25, 0.25], ["Rh", "4d", 0.75, 0.75, 0.75], ["Sn", "4b", 0.5, 0.5, 0.5]], "relaxed_in": "r²SCAN", "starting_structure": "a calculated one from the Open Quantum Materials Database"}, "ground_state": {"method": "r²SCAN", "program": "dft", "energy_above_hull_meV_per_atom": 15, "magnetic_order": "antiferromagnetic"}, "notes_on_the_results": {"notes": ["The free electrons' plasma energy is 3.77 eV (4.0 along a, 4.0 along b and 3.3 along c). The plasmon is given for light polarised in the direction in which the crystal conducts best. That polarisation's ε₁ first rises through zero at 0.85 eV, but with an ε₂ of 12 that is too damped to count as a plasmon. The lowest zero that is sharp, or has little loss, is the plasmon at 14.38 eV.", "Up to 8 eV, the mean ε₂ of the transitions between bands has local peaks of 25 at 1.4 eV, 20 at 2.3 eV and 15 at 4.2 eV. For light polarised in the direction in which the crystal conducts best, the ε₂ of the transitions between bands is already over 1 at 0.3 eV, the lowest energy that is looked at, so no onset is given. A clear window, in which it stays under 1 just above the plasmon, is looked for only where the plasmon lies under 5 eV.", "At 633 nm, depending on the polarisation, the reflectance runs from 41 to 45%, a contrast of 4 points.", "Between 0.5 and 5 eV, a small sphere of it in water absorbs with its most prominent peak at 0.81 eV, where its cross-section for each volume is 8.4 μm² per μm³ and ε is −1.6 + 7.5i for the polarisation that absorbs most. By 5 eV that cross-section has risen further, to 45. The sphere's plasmon needs ε₁ near −3.5 and a small ε₂.", "The order of its spins splits polarisations that the structure makes alike, so its contrast between polarisations and any hyperbolic range may owe something to that order, and aren't given as values.", "The remaining notes are on the crystal's structure and ground state.", "In its magnetic order, a distortion strains the crystal by up to 0.2%, which is averaged out in the structure that is given."]}, "run_times": {"this_property": ["r²SCAN single point with independent-particle optics (8 atoms, 720 k-points, 180-point k-mesh for the optics, 129 bands, k·p interpolation between the k-points, spin-polarised): 3.0 min on 4 vCPUs (AMD EPYC)."]}}